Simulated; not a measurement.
{"formula": "Zr3IrPt2Al3", "space_group": "P-62m", "property": "plasma frequency and Fermi velocity", "method": {"name": "r²SCAN", "program": "The DFT code and BoltzTraP2 26.3.1", "known_error": "In our tests on 28 metals, its plasma frequencies missed the measured ones by 13% in the median and were mostly too high, most of all in the magnets Fe and FeSn, at 1.7 and 2.6 times the measured."}, "notes": ["BoltzTraP2 interpolated the bands from 288 irreducible k-points. The sums over the Fermi surface are at 300 K, without spin–orbit coupling. The plasma frequency is Drude's, unscreened. All electrons are taken to have one mean free path λ, which isn't calculated. Correlations that make electrons heavier are left out."], "structure": {"cell": {"a": 6.664, "c": 4.127}, "sites": [["Zr", "3f", 0.4114, 0, 0], ["Ir", "1a", 0, 0, 0], ["Pt", "2d", "1/3", "2/3", 0.5], ["Al", "3g", 0.7576, 0, 0.5]], "relaxed_in": "r²SCAN", "starting_structure": "a calculated one from the Open Quantum Materials Database"}, "values": {"plasma_frequency_eV": 3.03, "rms_fermi_velocity_1e5_m_per_s": 3.44, "resistivity_times_mean_free_path_1e-16_ohm_m2": 21.1, "lowest_plasma_frequency_eV": 2.38, "highest_plasma_frequency_eV": 4.03, "resistivity_times_mean_free_path_along_best_axis_1e-16_ohm_m2": 12.8, "resistivity_times_mean_free_path_along_worst_axis_1e-16_ohm_m2": 31.3}, "ground_state": {"method": "r²SCAN", "program": "dft", "energy_above_hull_meV_per_atom": 0, "magnetic_order": "none"}, "notes_on_the_results": {"notes": ["The plasma frequency is 2.38 eV in the ab plane and 4.03 along c, with a root mean square of 3.03. On their own k-mesh, these sums have 0.52 states per eV and atom at the Fermi level.", "The resistivity times λ is 31.3 × 10⁻¹⁶ Ω m² in the ab plane and 12.8 along c, with a harmonic mean of 21.1."]}, "run_times": {"this_property": ["r²SCAN single point with band energies, 2 runs (9 atoms, 360 k-points): 18 s (bands at 48 k-points) and 24 s (bands at 126 k-points) on 4 vCPUs (AMD EPYC).", "r²SCAN single point with band energies, 3 runs (9 atoms, 360 k-points): from 15 s (bands at 288 k-points) to 17 s (bands at 320 k-points) on 16 vCPUs (AMD EPYC), summing to 48 s.", "BoltzTraP2, band interpolation and Boltzmann transport, 3 runs (9 atoms, 5 bands): from 3 s (48 irreducible k-points) to 4 s (288 irreducible k-points) on 4 vCPUs (AMD EPYC), summing to 10 s.", "Together these used 16 vCPU-minutes."]}}